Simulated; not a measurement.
{"formula": "WS2", "space_group": "P6_3/mmc", "property": "point defect", "of": {"defect": "S vacancy"}, "method": {"name": "DD-RSH-CAM supercell at one k-point, with the atoms relaxed from where r²SCAN+rVV10 left them after a search in PBEsol, and corrected for its size, with r²SCAN+rVV10's changes of energy in a larger supercell of 114 atoms", "program": "VASP 6.6.1, with our DFT code for the band gap and the permittivities, and pydefect 0.10.1 for the correction", "known_error": "Seven anion vacancies' levels were 0.2 eV from measured ones on average; those tests had no larger supercell and no relaxation in the hybrid."}, "notes": ["Charges from +2 to −2 were calculated, in a supercell of 54 atoms whose images lie 9.5 Å apart. There, at one mean-value k-point, away from Γ, VASP relaxed nine defect structures with PBEsol, and then, with r²SCAN+rVV10, the best at each charge that the defect held. A relaxation stops, often at its first step in the second functional, once it is predicted to gain under 4 meV more in the first or 8 meV in the second, and that gain is counted. One that runs out of steps may have up to 50 meV left. The size correction (after Kumagai and Oba) uses a static permittivity of 5.4 to 13.3 by axis.", "The remaining notes are on the crystal's structure and ground state.", "The gap in r²SCAN+rVV10 is typically 20 to 30% too narrow, by our tests."], "caution": "Some of these results are doubtful; see the notes after them.", "structure": {"cell": {"a": 3.17, "c": 12.492}, "sites": [["W", "2c", "1/3", "2/3", 0.25], ["S", "4f", "1/3", "2/3", 0.6249]], "relaxed_in": "r²SCAN+rVV10", "starting_structure": "a measured one from the Crystallography Open Database"}, "values": {"host_band_gap_eV": 1.62, "stable_charges": [0, -1], "transition_levels": [{"charges": "0/-1", "above_valence_band_eV": 1.19, "below_conduction_band_eV": 0.43}], "capture_of_a_carrier": {"charge_before": -1, "captures": "hole", "zero_phonon_line_eV": 1.19, "relaxation_energy_eV": 0.1, "mean_phonon_energy_meV": 24, "huang_rhys_factor": 4.0, "classical_barrier_to_nonradiative_capture_eV": 3.08, "emission_peak_if_radiative_eV": 1.09, "emission_width_at_300_K_eV": 0.17}}, "ground_state": {"method": "r²SCAN+rVV10", "program": "our DFT code", "energy_above_hull_meV_per_atom": 0, "magnetic_order": "none"}, "notes_on_the_results": {"notes": ["VASP then relaxed the perfect cell and three of the defect's structures in DD-RSH-CAM, on the same lattice but without dispersion forces. The perfect cell's atoms moved by up to 0.02 Å, which gained 0.17 eV, and the defect's structures were given the same moves beforehand. The valence-band top is the perfect cell's highest level, moved by r²SCAN's step from its k-point to the true top. The gap of 1.62 eV is DD-RSH-CAM's by our DFT code on r²SCAN's structure, plus the 0.01 eV by which relaxing widened it at the cell's k-point. These values leave out spin–orbit coupling, which narrows the ground state's gap by 0.05 eV. DD-RSH-CAM's share of exact exchange falls from 100% at short range to 9% at long range, which is the inverse of the crystal's electronic permittivity, and is half way between at 0.3 Å. Where a band edge is made of d levels whose shell isn't full, DD-RSH-CAM's gap can be far too wide: by 1 to 3 eV in the monoxides from MnO to NiO (Liu et al., 2020, J. Phys.: Condens. Matter 32, 015502). In our tests it is 0.7 eV too wide in TiO₂, whose shell is empty, and in LiCoO₂, whose cobalt has no moment, it is 6.5 eV where HSE06 gives 4.2.", "With r²SCAN+rVV10, VASP also relaxed the states that are stable or nearly so in a larger supercell, of 114 atoms whose images lie 13.8 Å apart, and corrected them likewise. That changed their energies by −0.10 eV at 0, −0.15 eV at −1 and −0.19 eV at −2. DD-RSH-CAM wasn't run in that cell, and its energies at those charges are given the same changes.", "As the Fermi level rises through the gap, the defect's charge goes from 0 to −1. (0/−1) lies 1.19 eV above the valence-band top and 0.43 eV below the conduction-band bottom. No positive state was found to be stable in the gap.", "Counting from the valence-band top, the study from r²SCAN+rVV10's energies, in HSE06's gap of 1.6 eV, has (0/−1) at 1.16 eV. That puts (0/−1) 0.42 eV below HSE06's conduction-band bottom.", "At a charge of 0, its 3 nearest W (at first 2.39 Å away) move about 0.05 Å inwards. At a charge of −1, with one unpaired electron and 77% of the atoms' spin on two W, its 3 nearest W (at first 2.39 Å away) move by under 0.05 Å on average.", "The defect's own relaxation in DD-RSH-CAM gained 0.00 eV at 0, 0.00 eV at −1 and 0.02 eV at −2.", "At a charge of −1 the defect can capture a hole from the valence-band top, which frees 1.19 eV. The atoms then move, by 1.7 amu^½ Å in mass-weighted distance, and give 0.10 eV to phonons, so the emission peaks at 1.09 eV. By the forces that set off that motion, the phonons' mean energy is 24 meV, and so the Huang–Rhys factor is 4.0. That makes the band 0.11 eV wide at half its height in the cold, and 0.17 eV at 300 K. The two states' parabolas cross 3.1 eV up, which is the classical barrier to capture without light. Any error in DD-RSH-CAM's gap passes into these energies. Stiff modes rule the phonons' mean energy, so the Huang–Rhys factor is a lower bound. This hybrid's light wasn't checked against measurement."]}, "run_times": {"this_property": ["Our DFT code, r²SCAN DFPT permittivity and Born charges with their ground state (6 atoms, 243 k-points, 243-point k-mesh for the density and further k-points of its own for the field's response): 30 s on 4 vCPUs (AMD EPYC).", "Our DFT code, RPA@r²SCAN dielectric matrix at one q-point with its ground state (6 atoms, 9 k-points, 976 empty bands, 150 eV screening cutoff): 7 s on 16 vCPUs (AMD EPYC).", "Our DFT code, DD-RSH-CAM single point (6 atoms, 243 k-points): 22 s on 16 vCPUs (AMD EPYC).", "Our DFT code, DD-RSH-CAM's screened stand-in single point with band energies (6 atoms, 243 k-points, bands at 4 k-points): 52 s on 16 vCPUs (AMD EPYC).", "Our DFT code, r²SCAN single point, 2 runs (6 atoms): 5 s (98 k-points) and 5 s (432 k-points) on 4 vCPUs (AMD EPYC).", "Our DFT code, r²SCAN single point with band energies, 4 runs (6 atoms): from 4 s (98 k-points, bands at 7 k-points) to 5 s (98 k-points, bands at 21 k-points) on 4 vCPUs (AMD EPYC), summing to 18 s.", "Our DFT code, HSE06 single point with band energies (6 atoms, 243 k-points, bands at 4 k-points): 33 s on 16 vCPUs (AMD EPYC).", "Our DFT code, r²SCAN DFPT Γ-point phonons, permittivity and Born charges with their ground state (6 atoms, 243 k-points, 243-point k-mesh for the density and further k-points of its own for the field's response): 18 s on 16 vCPUs (AMD EPYC).", "pydefect, finite-size charge corrections, 14 runs: 2 to 3 s each on 4 vCPUs, summing to 31 s.", "Its runs, timed or not, include those on the perfect crystal, and the semilocal search for the defect's structures."]}}